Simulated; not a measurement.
{"formula": "FeCo2Pt8", "space_group": "C2/m", "property": "orbital make-up of the electronic states", "method": {"name": "r²SCAN, with Löwdin's projections of the states", "program": "our DFT code", "known_error": "In our tests on 61 crystals, our DFT code and VASP agreed within 0.05 eV on a centre and 1 point on a share nine times in ten, but another choice of orbitals often changes a share by 10 to 60% of itself, and typically moves a centre by 0.1 eV, or by 0.3 for an early metal's d and 0.7 for a metal's p."}, "notes": ["Our DFT code projects the states on free atoms' orbitals, made orthogonal by Löwdin's method, and our own script averages over energy, so counts and shares are approximate.", "A shell's centre is the mean energy of the middle 80% of its filled states, over all its element's atoms, and its marks are the means around their 10% and 90% points. Its count includes its share of the bonds, so a formally empty shell has one too.", "Energies are from the Fermi level, and states are counted down to −12 eV. A shell may have gaps between its marks, so its centre is a mean and needn't be a level. Weight in a distant band can pull a mark far out, and the centre too.", "Densities of states are of both spins, and are converged to about 5%, except beside narrow peaks and in dips. Those at the Fermi level are averaged over about 0.1 eV, so beside a steep edge they take in its tail.", "The rest of the states lies in shells that aren't named, such as most elements' outer s, or in no orbital, as between the atoms. Most metals' empty p shells aren't projected on, so their neighbours' counts and shares take in part of that weight.", "These states are calculated without spin–orbit coupling, which would split Pt 5d.", "The remaining notes are on the crystal's structure and ground state.", "r²SCAN puts the magnetic metals Cr, Fe and Co too low in energy beside many of their compounds, so one that has been made can seem unstable, most of all where that element is among its competing phases.", "r²SCAN can give a metal moments that are too large, or that the real one lacks, and can choose the wrong order."], "values": {"filled_shells": {"Fe 3d": {"electrons_per_atom": 6.4, "centre_eV": -3.9, "lower_mark_eV": -6.0, "upper_mark_eV": -1.2}, "Co 3d": {"electrons_per_atom": 7.6, "centre_eV": -2.81, "lower_mark_eV": -5.1, "upper_mark_eV": -0.7}, "Pt 5d": {"electrons_per_atom": 9.0, "centre_eV": -3.59, "lower_mark_eV": -6.2, "upper_mark_eV": -1.0}}, "states_at_the_fermi_level_per_eV_per_atom": 0.78, "mean_states_per_eV_per_atom_in_ranges_from_the_fermi_level": {"−1.5 to 0 eV": 1.11, "−0.3 to 0 eV": 0.82, "0 to 0.3 eV": 0.7, "0 to 1.5 eV": 0.82}, "shares_at_the_fermi_level_percent": {"Pt 5d": 60, "Co 3d": 23, "Fe 3d": 7, "the rest": 9}, "states_at_the_fermi_level_per_eV_per_atom_of_its_element": {"Fe 3d": 0.62, "Co 3d": 1.0, "Pt 5d": 0.64}}, "structure": {"cell": {"a": 13.941, "b": 3.883, "c": 6.082, "beta": 105.09}, "sites": [["Fe", "2a", 0, 0, 0], ["Co", "4i", 0.2737, 0, 0.3682], ["Pt", "4i", 0.0971, 0, 0.452], ["Pt", "4i", 0.181, 0, 0.9165], ["Pt", "4i", 0.3601, 0, 0.8094], ["Pt", "4i", 0.4533, 0, 0.2697]], "relaxed_in": "r²SCAN", "starting_structure": "a calculated one from the Alexandria database"}, "ground_state": {"method": "r²SCAN", "program": "our DFT code", "energy_above_hull_meV_per_atom": 34, "magnetic_order": "ferromagnetic"}, "notes_on_the_results": {"notes": ["Within 1.5 eV of the Fermi level the density of states, per eV and atom and averaged over about 0.1 eV, is highest (1.50) at the lower end of that range. Within 1.5 eV of the Fermi level it is lowest (0.47) at the upper end of that range."]}, "run_times": {"this_property": ["Our DFT code, r²SCAN single point with density of states (11 atoms, 600 k-points, 3,564-point k-mesh for the density of states, spin-polarised): 4.2 min on 16 vCPUs (AMD EPYC)."]}}